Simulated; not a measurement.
{"formula": "TaSbO4", "space_group": "Pnna", "property": "infrared spectrum", "method": {"name": "r²SCAN, from the harmonic vibrations at Γ and the Born charges", "program": "dft", "known_error": "In our tests of r²SCAN on 200 measured infrared and Raman lines of 41 crystals, half of the frequencies were within 1.6% and nine in ten within 7%, soft ones worst, but no intensity was compared with a measurement."}, "notes": ["By symmetry, the optical modes are 8Ag + 9B1g + 10B2g + 9B3g, seen in Raman spectra alone; 8B1u + 9B2u + 8B3u, seen in infrared spectra alone; and 8Au, seen in neither.", "The lines are at their harmonic, transverse frequencies, and a negative one is imaginary. Stability away from Γ wasn't calculated. Only some are described one by one, mostly the strongest. Intensities are areas, averaged over directions and for a mole of the formula as it's written. A relative one has the largest as 100, and is null where symmetry forbids the line. Brackets give the direction of the field that is absorbed. Only the main shares of the kinetic energy are given. A line with no motion named may still stretch bonds.", "The values leave out spin–orbit coupling.", "The remaining notes are on the crystal's structure and ground state.", "In a wide-gap oxide of Ti, V, Nb, Ta, Mo or W, the gap in r²SCAN is typically 0 to 15% below the measured edge of absorption, by our tests."], "caution": "Some of these results are doubtful; see the notes after them.", "structure": {"cell": {"a": 5.56, "b": 11.886, "c": 4.97}, "sites": [["Ta", "4d", 0.1236, 0.25, 0.25], ["Sb", "4c", 0.25, 0, 0.6958], ["O", "8e", 0.0808, 0.0948, 0.4165], ["O", "8e", 0.1513, 0.6991, 0.5076]], "relaxed_in": "r²SCAN", "starting_structure": "a calculated one from the Materials Project"}, "values": {"infrared_active_lines": 25, "strongest_line_cm-1": null, "as_calculated_for_the_unstable_structure": {"strongest_line_cm-1": 543, "its_intensity_km_per_mol": 1893, "total_intensity_km_per_mol": 10104, "highest_polar_longitudinal_frequency_cm-1": 799, "lines": [{"frequency_cm-1": -36, "symmetry": "B2u (∥ b)", "relative_intensity": 12, "raman_active": false, "kinetic_energy": "Sb 48%, O 46%"}, {"frequency_cm-1": 110, "symmetry": "B2u (∥ b)", "relative_intensity": 22, "raman_active": false, "kinetic_energy": "Sb 45%, O 35%, Ta 20%"}, {"frequency_cm-1": 176, "symmetry": "B1u (∥ c)", "relative_intensity": 34, "raman_active": false, "kinetic_energy": "Ta 52%, O 47%"}, {"frequency_cm-1": 227, "symmetry": "B3u (∥ a)", "relative_intensity": 31, "raman_active": false, "kinetic_energy": "O 91%"}, {"frequency_cm-1": 283, "symmetry": "B2u (∥ b)", "relative_intensity": 23, "raman_active": false, "kinetic_energy": "O 61%, Ta 38%"}, {"frequency_cm-1": 289, "symmetry": "B3u (∥ a)", "relative_intensity": 55, "raman_active": false, "kinetic_energy": "O 94%", "motion": "stretches Sb–O"}, {"frequency_cm-1": 542, "symmetry": "B2u (∥ b)", "relative_intensity": 42, "raman_active": false, "kinetic_energy": "O 95%", "motion": "stretches Sb–O and Ta–O"}, {"frequency_cm-1": 543, "symmetry": "B1u (∥ c)", "relative_intensity": 100, "raman_active": false, "kinetic_energy": "O 98%", "motion": "stretches Ta–O"}, {"frequency_cm-1": 577, "symmetry": "B3u (∥ a)", "relative_intensity": 62, "raman_active": false, "kinetic_energy": "O 99%", "motion": "stretches Ta–O"}, {"frequency_cm-1": 939, "symmetry": "B3g", "relative_intensity": null, "raman_active": true, "kinetic_energy": "O 100%", "motion": "stretches Ta–O"}], "all_absorbing_lines_cm-1": [-36, 80, 87, 95, 110, 159, 163, 176, 193, 217, 227, 242, 283, 289, 311, 351, 358, 417, 434, 542, 543, 577, 629, 694, 717], "their_relative_intensities": [12, 19, 0, 3, 22, 20, 19, 34, 16, 3, 31, 9, 23, 55, 2, 19, 19, 16, 5, 42, 100, 62, 0, 2, 2]}}, "ground_state": {"method": "r²SCAN", "program": "dft", "energy_above_hull_meV_per_atom": 0, "magnetic_order": "none"}, "notes_on_the_results": {"notes": ["No line or strength counts as a value, since the structure is unstable.", "The Born charges, as means over directions and each element's atoms, are 7.77 for Ta, 4.12 for Sb and −2.97 for O.", "An imaginary frequency means that in r²SCAN the crystal would distort along that vibration. Moving the atoms along the vibration at 36i cm⁻¹ would lower the space group to Pna2_1."]}, "run_times": {"this_property": ["r²SCAN DFPT Γ-point phonons, permittivity and Born charges with their ground state (24 atoms, 24 k-points, 8×8×8 k-mesh for the field's response in a reduced basis): 12 min on 16 vCPUs (Intel Xeon)."]}}